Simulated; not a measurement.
{"formula": "ScHfAu6", "space_group": "Pmm2", "property": "orbital make-up of the electronic states", "method": {"name": "r²SCAN, with Löwdin's projections of the states", "program": "our DFT code", "known_error": "In our tests on 61 crystals, our DFT code and VASP agreed within 0.05 eV on a centre and 1 point on a share nine times in ten, but another choice of orbitals often changes a share by 10 to 60% of itself, and typically moves a centre by 0.1 eV, or by 0.3 for an early metal's d and 0.7 for a metal's p."}, "notes": ["Our DFT code projects the states on free atoms' orbitals, made orthogonal by Löwdin's method, and our own script averages over energy, so counts and shares are approximate.", "A shell's centre is the mean energy of the middle 80% of its filled states, over all its element's atoms, and its marks are the means around their 10% and 90% points. Its count includes its share of the bonds, so a formally empty shell has one too.", "Energies are from the Fermi level, and states are counted down to −12 eV, or −17 for Sc 3d and Hf 5d. A shell may have gaps between its marks, so its centre is a mean and needn't be a level. Weight in a distant band can pull a mark far out, and the centre too.", "Densities of states are of both spins, and are converged to about 5%, except beside narrow peaks and in dips. Those at the Fermi level are averaged over about 0.1 eV, so beside a steep edge they take in its tail.", "The d shell of Sc is wide enough to take in part of the neighbours' states, so its weight in the filled states and at the Fermi level can be too high.", "These states are calculated without spin–orbit coupling, which would split Au 5d and Hf 5d."], "caution": "Some of these results are doubtful; see the notes after them.", "values": {"filled_shells": {"Sc 3d": {"electrons_per_atom": 1.9, "centre_eV": -2.87, "lower_mark_eV": -6.6, "upper_mark_eV": -0.4}, "Hf 5d": {"electrons_per_atom": 3.1, "centre_eV": -3.27, "lower_mark_eV": -6.9, "upper_mark_eV": -0.4}, "Au 5d": {"electrons_per_atom": 9.6, "centre_eV": -4.99, "lower_mark_eV": -6.7, "upper_mark_eV": -3.2}}, "states_at_the_fermi_level_per_eV_per_atom": 0.35, "mean_states_per_eV_per_atom_in_ranges_from_the_fermi_level": {"−1.5 to 0 eV": 0.37, "−0.3 to 0 eV": 0.34, "0 to 0.3 eV": 0.37, "0 to 1.5 eV": 0.39}, "shares_at_the_fermi_level_percent": {"Hf 5d": 28, "Sc 3d": 19, "Au 5d": 13, "the rest": 40}, "states_at_the_fermi_level_per_eV_per_atom_of_its_element": {"Sc 3d": 0.53, "Hf 5d": 0.78, "Au 5d": 0.063}}, "structure": {"cell": {"a": 4.842, "b": 5.98, "c": 4.96}, "sites": [["Sc", "1a", 0, 0, 0], ["Hf", "1d", 0.5, 0.5, 0.3115], ["Au", "1b", 0, 0.5, 0.0016], ["Au", "1c", 0.5, 0, 0.3127], ["Au", "2g", 0, 0.2537, 0.4938], ["Au", "2h", 0.5, 0.2488, 0.8171]], "relaxed_in": "r²SCAN", "starting_structure": "a calculated one from the Open Quantum Materials Database"}, "ground_state": {"method": "r²SCAN", "program": "our DFT code", "energy_above_hull_meV_per_atom": 4, "magnetic_order": "none"}, "notes_on_the_results": {"notes": ["Within 1.5 eV of the Fermi level the density of states, per eV and atom and averaged over about 0.1 eV, is highest (0.69) at the upper end of that range. Within 1.5 eV of the Fermi level it is lowest (0.28) at −1.35 eV.", "The rest of the states lies in shells that aren't named, such as most elements' outer s, or in no orbital, as between the atoms. At the Fermi level it is so large that the named shells are a poor description. Most metals' empty p shells aren't projected on, so their neighbours' counts and shares take in part of that weight."]}, "run_times": {"this_property": ["Our DFT code, r²SCAN single point with density of states (8 atoms, 336 k-points, 2,002-point k-mesh for the density of states): 48 s on 16 vCPUs (AMD EPYC)."]}}